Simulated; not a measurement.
{"formula": "Mo3Fe8Ru", "space_group": "P3m1", "property": "plasma frequency and Fermi velocity", "method": {"name": "r²SCAN", "program": "The DFT code and BoltzTraP2 26.3.1", "known_error": "In our tests on 28 metals, its plasma frequencies missed the measured ones by 13% in the median and were mostly too high, most of all in the magnets Fe and FeSn, at 1.7 and 2.6 times the measured."}, "notes": ["BoltzTraP2 interpolated the bands from 1117 irreducible k-points. The sums over the Fermi surface are at 300 K, without spin–orbit coupling. The plasma frequency is Drude's, unscreened. All electrons are taken to have one mean free path λ, which isn't calculated. Correlations that make electrons heavier are left out.", "These are the figures of the magnetic order that is given, and can change much with that order.", "The remaining notes are on the crystal's structure and ground state.", "r²SCAN puts the magnetic metals Cr, Fe and Co too low in energy beside many of their compounds, so one that has been made can seem unstable, most of all where that element is among its competing phases.", "r²SCAN can give a metal moments that are too large, or that the real one lacks, and can choose the wrong order."], "caution": "The crystal's structure or ground state is in some doubt; see the notes after the results.", "values": {"plasma_frequency_eV": 2.61, "rms_fermi_velocity_1e5_m_per_s": 1.85, "resistivity_times_mean_free_path_1e-16_ohm_m2": 14.9, "lowest_plasma_frequency_eV": 2.13, "highest_plasma_frequency_eV": 2.82, "resistivity_times_mean_free_path_along_best_axis_1e-16_ohm_m2": 13.1, "resistivity_times_mean_free_path_along_worst_axis_1e-16_ohm_m2": 20.5, "spin_polarisation_of_current_percent": 15}, "structure": {"cell": {"a": 4.796, "c": 7.771}, "sites": [["Mo", "1a", 0, 0, 0], ["Mo", "1a", 0, 0, 0.3731], ["Mo", "1b", "1/3", "2/3", 0.4987], ["Fe", "1c", "2/3", "1/3", 0.4358], ["Fe", "1c", "2/3", "1/3", 0.9362], ["Fe", "3d", 0.4968, 0.5032, 0.1846], ["Fe", "3d", 0.8363, 0.1637, 0.6883], ["Ru", "1b", "1/3", "2/3", 0.8774]], "relaxed_in": "r²SCAN", "starting_structure": "a calculated one from the Alexandria database"}, "ground_state": {"method": "r²SCAN", "program": "dft", "energy_above_hull_meV_per_atom": 155, "magnetic_order": "ferromagnetic"}, "notes_on_the_results": {"notes": ["The plasma frequency is 2.82 eV in the ab plane and 2.13 along c, with a root mean square of 2.61.", "The resistivity times λ is 13.1 × 10⁻¹⁶ Ω m² in the ab plane and 20.5 along c, with a harmonic mean of 14.9.", "The mean plasma frequency is 1.98 eV for the majority spin and 1.70 eV for the minority spin, which add in squares. In these sums the two spins have 0.29 and 0.69 states per eV and atom, with root-mean-square velocities of 2.58 and 1.44 × 10⁵ m/s. With one relaxation time, the current's spin polarisation is 15%, in favour of the majority spin.", "The remaining notes are on the crystal's structure and ground state.", "The ground state leaves out spin–orbit coupling, which is strong on Ru, and can change or remove the moments, and with them the order and any gap."]}, "run_times": {"this_property": ["r²SCAN single point with band energies, 11 runs (12 atoms, 864 k-points, spin-polarised): from 22 s (bands at 69 k-points) to 3.4 min (bands at 320 k-points) on 16 vCPUs, summing to 14 min.", "BoltzTraP2, band interpolation and Boltzmann transport, 4 runs (12 atoms): from 7 s (15 bands, 173 irreducible k-points) to 17 s (17 bands, 1,117 irreducible k-points) on 4 vCPUs (Intel Xeon), summing to 39 s.", "Together these used 3.7 vCPU-hours."]}}